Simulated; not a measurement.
{"formula": "HfZr2As3", "space_group": "Immm", "property": "orbital make-up of the electronic states", "method": {"name": "r²SCAN, with Löwdin's projections of the states", "program": "our DFT code", "known_error": "In our tests on 61 crystals, our DFT code and VASP agreed within 0.05 eV on a centre and 1 point on a share nine times in ten, but another choice of orbitals often changes a share by 10 to 60% of itself, and typically moves a centre by 0.1 eV, or by 0.3 for an early metal's d and 0.7 for a metal's p."}, "notes": ["Our DFT code projects the states on free atoms' orbitals, made orthogonal by Löwdin's method, and our own script averages over energy, so counts and shares are approximate.", "A shell's centre is the mean energy of the middle 80% of its filled states, over all its element's atoms, and its marks are the means around their 10% and 90% points. Its count includes its share of the bonds, so a formally empty shell has one too.", "Energies are from the Fermi level, and states are counted down to −17 eV. A shell may have gaps between its marks, so its centre is a mean and needn't be a level. Weight in a distant band can pull a mark far out, and the centre too.", "Densities of states are of both spins, and are converged to about 5%, except beside narrow peaks and in dips. Those at the Fermi level are averaged over about 0.1 eV, so beside a steep edge they take in its tail.", "The rest of the states lies in shells that aren't named, such as most elements' outer s, or in no orbital, as between the atoms. Most metals' empty p shells aren't projected on, so their neighbours' counts and shares take in part of that weight.", "These states are calculated without spin–orbit coupling, which would split Hf 5d."], "structure": {"cell": {"a": 3.843, "b": 5.442, "c": 11.547}, "sites": [["Hf", "2a", 0, 0, 0], ["Zr", "4i", 0, 0, 0.3293], ["As", "2d", 0.5, 0, 0.5], ["As", "4j", 0.5, 0, 0.1629]], "relaxed_in": "r²SCAN", "starting_structure": "a calculated one from the Alexandria database"}, "values": {"filled_shells": {"Hf 5d": {"electrons_per_atom": 3.0, "centre_eV": null, "lower_mark_eV": null, "upper_mark_eV": -0.6}, "Zr 4d": {"electrons_per_atom": 3.1, "centre_eV": -3.34, "lower_mark_eV": null, "upper_mark_eV": -0.4}, "As 4s": {"electrons_per_atom": 1.5, "centre_eV": -12.15, "lower_mark_eV": -12.9, "upper_mark_eV": -10.8}, "As 4p": {"electrons_per_atom": 3.8, "centre_eV": -4.22, "lower_mark_eV": -5.9, "upper_mark_eV": -2.5}}, "states_at_the_fermi_level_per_eV_per_atom": 0.46, "mean_states_per_eV_per_atom_in_ranges_from_the_fermi_level": {"−1.5 to 0 eV": 0.31, "−0.3 to 0 eV": 0.45, "0 to 0.3 eV": 0.5, "0 to 1.5 eV": 0.77}, "shares_at_the_fermi_level_percent": {"Zr 4d": 62, "Hf 5d": 20, "As 4p": 11, "As 4s": 1, "the rest": 5}, "states_at_the_fermi_level_per_eV_per_atom_of_its_element": {"Hf 5d": 0.56, "Zr 4d": 0.85, "As 4s": 0.01, "As 4p": 0.1}}, "ground_state": {"method": "r²SCAN", "program": "our DFT code", "energy_above_hull_meV_per_atom": 73, "magnetic_order": "none"}, "notes_on_the_results": {"notes": ["Part of Hf 5d lies far down, among the s bands, which pull its lower mark down to −9.5 eV, and can pull its centre too, which comes out at −3.84 eV, so neither is given as a value.", "Part of Zr 4d lies far down, among the s bands, which pull its lower mark down to −8.3 eV, so that isn't given as a value.", "Within 1.5 eV of the Fermi level the density of states, per eV and atom and averaged over about 0.1 eV, is highest (1.20) at the upper end of that range. Within 1.5 eV of the Fermi level it is lowest (0.15) at the lower end of that range."]}, "run_times": {"this_property": ["Our DFT code, r²SCAN single point with density of states (6 atoms, 10×10×10 k-mesh, 18×18×18 k-mesh for the density of states): 61 s on 16 vCPUs (Intel Xeon)."]}}